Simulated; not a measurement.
{"formula": "Ru2HfSi", "space_group": "Fm-3m", "property": "point defect", "of": {"defect": "interstitial H"}, "method": {"name": "DD-RSH-CAM supercell at one k-point, with the atoms held where r²SCAN left them after a search in PBEsol, and corrected for its size", "program": "VASP 6.6.1, with our DFT code for the band gap and the permittivities, our DFT code for the step to the valence-band top, and pydefect 0.10.1 for the correction", "known_error": "This sort of defect wasn't checked systematically, but donors' levels deeper than 0.1 eV were 0.4 eV from measured ones on average, and anion vacancies' 0.2 eV. Any check of this hybrid's levels against measurement, here or in the notes, used r²SCAN's step from the supercell's highest filled level to the valence-band top. None was repeated with the hybrid's own step, which is used here. That step is calculated in our DFT code, and is taken to be the same in VASP."}, "notes": ["Charges from +1 to −1 were calculated, in a supercell of 52 atoms whose images lie 9.7 Å apart. There, at one mean-value k-point, away from Γ, VASP relaxed eleven defect structures with PBEsol, and then, with r²SCAN, the best at each charge that the defect held. A relaxation stops, often at its first step in the second functional, once it is predicted to gain under 4 meV more in the first or 8 meV in the second, and that gain is counted. One that runs out of steps may have up to 50 meV left. The size correction (after Kumagai and Oba) uses a static permittivity of 54. Across a direct gap of only 0.43 eV that permittivity may be too large, and so the correction too small.", "This method has missed carriers that trap themselves on low-spin Co in its oxides, so it may miss one on Ru here, and a level near a band edge may in truth be deeper.", "Only its likeliest places were calculated, so a lower one may have been missed. Only the nearest neighbours are listed, so longer bonds may be left out.", "The remaining notes are on the crystal's structure and ground state.", "In an intermetallic compound, boride, carbide or silicide of a transition metal, the gap in r²SCAN can be too wide as well as too narrow."], "caution": "Some of these results are doubtful; see the notes after them.", "structure": {"cell": {"a": 6.146}, "sites": [["Ru", "8c", 0.25, 0.25, 0.25], ["Hf", "4a", 0, 0, 0], ["Si", "4b", 0.5, 0.5, 0.5]], "relaxed_in": "r²SCAN", "starting_structure": "a calculated one from the Open Quantum Materials Database"}, "values": {"host_band_gap_eV": 0.64, "stable_charges": [1, 0], "further_charges_may_be_stable": true, "transition_levels": [{"charges": "+1/0", "above_valence_band_eV": null, "below_conduction_band_eV": null}]}, "ground_state": {"method": "r²SCAN", "program": "our DFT code", "energy_above_hull_meV_per_atom": 0, "magnetic_order": "none"}, "notes_on_the_results": {"notes": ["VASP then ran DD-RSH-CAM on three of the defect's structures and on the perfect cell, with the atoms held. Those are the states that were stable in r²SCAN or might become so, and the hybrid hasn't tested any other charge. The valence-band top is the perfect cell's highest level, moved by DD-RSH-CAM's own step from its k-point to the true top, and the gap of 0.6 eV is DD-RSH-CAM's by our DFT code. These values leave out spin–orbit coupling, which narrows the ground state's gap by 0.04 eV. The step from the perfect cell's highest filled level to the valence-band top is 0.88 eV, by two DD-RSH-CAM runs in our DFT code on r²SCAN's structures: the perfect supercell at its one k-point, and the crystal's own cell on a k-mesh. Having only one k-point shifts that level, usually downwards through the exact exchange, and counting the step from it cancels that error. DD-RSH-CAM's share of exact exchange falls from 100% at short range to 4% at long range, which is the inverse of the crystal's electronic permittivity, and is half way between at 0.3 Å. Where a band edge is made of d levels whose shell isn't full, DD-RSH-CAM's gap can be far too wide: by 1 to 3 eV in the monoxides from MnO to NiO (Liu et al., 2020, J. Phys.: Condens. Matter 32, 015502). In our tests it is 0.7 eV too wide in TiO₂, whose shell is empty, and in LiCoO₂, whose cobalt has no moment, it is 6.5 eV where HSE06 gives 4.2.", "A carrier is widely spread in the hybrid. In so small a cell its exchange with itself and the size correction then make its level too deep, so that isn't settled.", "A charge of −1 isn't counted, since its last carriers are probably the band's own, which only so small a cell holds near the defect.", "As the Fermi level rises through the gap, the defect's charge seems to go from +1 to 0, then −1. (+1/0) isn't settled, and came out 0.42 eV above the valence-band top and 0.22 eV below the conduction-band bottom. (0/−1) isn't settled, and came out 0.60 eV above the valence-band top and 0.04 eV below the conduction-band bottom.", "Counting from the valence-band top, the study from r²SCAN's energies, in HSE06's gap of 0.8 eV, has (+1/0) at 0.81 eV. That puts (+1/0) 0.02 eV below HSE06's conduction-band bottom.", "At a charge of +1, it has 2 Ru at 1.71 Å and 1 Si at 1.87 Å. At a charge of 0, with one unpaired electron and 53% of the atoms' spin on two Ru, it has 2 Ru at 1.71 Å and 1 Si at 2.03 Å. At a charge of −1, it has 2 Ru at 1.73 Å.", "At a charge of 0 and −1 a carrier has a wide orbital, which in so small a cell gains up to 0.08 eV too much by exchange with itself, so it may be bound that much less."]}, "run_times": {"this_property": ["Our DFT code, r²SCAN DFPT permittivity and Born charges with their ground state (4 atoms, 9×9×9 k-mesh, 14×14×14 k-mesh for the density and further k-points of its own for the field's response): 36 s on 4 vCPUs (AMD EPYC).", "Our DFT code, RPA@r²SCAN dielectric matrix at one q-point with its ground state (4 atoms, 2×2×2 k-mesh, 521 empty bands, 150 eV screening cutoff): 8 s on 4 vCPUs (Intel Xeon).", "Our DFT code, DD-RSH-CAM single point (4 atoms, 6×6×6 k-mesh): 13 s on 16 vCPUs (Intel Xeon).", "Our DFT code, r²SCAN single point (4 atoms, 6×6×6 k-mesh): 5 s on 4 vCPUs (Intel Xeon).", "Our DFT code, HSE06 single point (4 atoms, 6×6×6 k-mesh): 8 s on 16 vCPUs (Intel Xeon).", "Our DFT code, r²SCAN single point with band energies (4 atoms, 7×7×7 k-mesh, bands at 4 k-points): 5 s on 4 vCPUs (Intel Xeon).", "Our DFT code, r²SCAN DFPT Γ-point phonons, permittivity and Born charges with their ground state (4 atoms, 9×9×9 k-mesh, 14×14×14 k-mesh for the density and further k-points of its own for the field's response): 35 s on 4 vCPUs (AMD EPYC).", "pydefect, finite-size charge corrections, 13 runs: 2 s each on 4 vCPUs (AMD EPYC), summing to 26 s.", "Our DFT code, DD-RSH-CAM single point of the perfect supercell for the step to the valence-band top (52 atoms, 1 k-point): 11 s on 16 vCPUs (Intel Xeon).", "Our DFT code, DD-RSH-CAM single point with band edges for the step to the valence-band top (4 atoms, 392 k-points): 7 s on 16 vCPUs (Intel Xeon).", "Its runs, timed or not, include those on the perfect crystal, and the semilocal search for the defect's structures."]}}